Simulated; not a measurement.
{"formula": "VSe2", "space_group": "P-3m1", "property": "relaxed structure and ground state", "method": {"name": "rev-vdW-DF2", "program": "VASP 6.6.1", "in_general": "The crystal is relaxed with density functional theory in VASP, a plane-wave PAW code, using rev-vdW-DF2, a nonlocal van der Waals functional, with spin. DFT starts from a learned potential's guess (PET-MAD or PET-OMat) where that lies near the starting structure, and from the starting structure too where the guess goes far. A few collinear magnetic orders are tried wherever a moment survives, and the relaxation keeps the starting symmetry unless such an order lowers it. All this is at 0 K, for perfectly ordered crystals, without zero-point energy, spin–orbit coupling or a Hubbard U. VASP gives the energies, forces and stresses, and our own optimiser moves the atoms and the cell, with the stress corrected for the finite cutoff.", "caveats": ["This functional's exchange is a GGA's, which makes a magnetic insulator's gap far too narrow, or closes it. In our test rev-vdW-DF2 gave NiCl₂ 1.0 eV, where HSE06 gave 4.2.", "The ground state's runs didn't search the filling of the open d or f shell, so a state of lower energy, perhaps with a gap, may have been missed."]}, "notes": ["This functional's exchange is a GGA's, which makes a magnetic insulator's gap far too narrow, or closes it. In our test rev-vdW-DF2 gave NiCl₂ 1.0 eV, where HSE06 gave 4.2."], "caution": "Some of these results are doubtful; see the notes after them.", "values": {"volume_Å3_per_atom": 19.74, "density_g_per_cm3": 5.86, "formation_energy_eV_per_atom": -0.712, "band_gap_eV": 0.0, "magnetic_order": "ferromagnetic", "net_spin_moment_μB_per_formula_unit": 0.58, "largest_atomic_spin_moment_μB": 0.56}, "structure": {"cell": {"a": 3.335, "c": 6.147}, "sites": [["V", "1a", 0, 0, 0], ["Se", "2d", "1/3", "2/3", 0.2555]], "relaxed_in": "rev-vdW-DF2", "starting_structure": "a calculated one from the Materials Project", "before_relaxation": {"space_group": "P-3m1", "cell": {"a": 3.426, "c": 6.35}, "sites": [["V", "1a", 0, 0, 0], ["Se", "2d", "1/3", "2/3", 0.2413]]}}, "notes_on_the_results": {"notes": ["Relaxed VSe₂: space group P-3m1, 3 atoms in the primitive cell, 19.74 Å³ per atom, 5.86 g/cm³", "Neighbours: V has 6 Se at 2.48 Å and 6 V at 3.34 Å [VSe₆ octahedron, angles 84 to 96°]. Se has 3 V at 2.48 Å.", "The strongest bonds, judged by their lengths, form layers, and the shortest contact between those is Se–Se at 3.57 Å.", "DFT ends in this structure both from the starting structure and from a learned potential's guess.", "Formation energy: −0.712 eV per atom, from bcc V (space group Im-3m) and trigonal Se (space group P3_121).", "Magnetism: undecided, since the lowest states are too close to rank with confidence. One has opposed spins and no net moment, and the results here are for another, which is ferromagnetic, with a net moment of 0.58 μB per formula unit (μ₀M = 0.115 T). The moments within atomic spheres, whose radii are about 0.4 of each atom's shortest bond and so grow with it, are V 0.56 μB. DFT often gives a metal weak moments that the real one lacks, so these may not be real.", "This is the lowest state found from five collinear starts. On the structure relaxed from parallel spins, rougher runs with fewer k-points give the states these energies in meV per V, by the share of V–V pairs that are opposed: all at 6.14 Å (0.4 μB on V), −6.1; parallel (0.3 μB on V), −3.4; no moments, 0. With each relaxed and with the full k-points, the best other state lies 0.2 meV per V higher.", "Band gap (rev-vdW-DF2): none, so it is a metal. The density of states at the Fermi level, averaged over about 0.1 eV, is 0.58 per eV per atom. Its spin polarisation is 6%, in favour of the minority spin."]}, "run_times": {"this_calculation": ["VASP, rev-vdW-DF2 single point, 21 runs (light settings): from 12 s (3 atoms, 500 k-points) to 6.0 min (12 atoms, 144 k-points, spin-polarised) on 16 vCPUs, summing to 31 min.", "The learned potential PET-OMat, finite-difference Hessian to precondition DFT's relaxation, 13 runs: from 7 s (3 atoms) to 12 s (6 atoms) on 4 vCPUs (Intel Xeon), summing to 2.0 min.", "VASP, rev-vdW-DF2 relaxation, 13 runs: from 51 s (3 atoms, 405 k-points, 3 steps) to 9.1 min (6 atoms, 1,152 k-points, spin-polarised, 4 steps) on 16 vCPUs, summing to 49 min.", "VASP, rev-vdW-DF2 single point with band energies (3 atoms, 2,304 k-points, bands at 238 k-points, spin-polarised): 79 s on 16 vCPUs (AMD EPYC).", "Together these used 22 vCPU-hours."]}}